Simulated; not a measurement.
{"formula": "Y2MgVO6", "space_group": "P2_1/c", "property": "surface energy and band edges", "of": {"face": "(1 1 1)", "termination": "3 O, with O at 0.19 Å beneath it as cut"}, "method": {"name": "r²SCAN+U (U = 1 eV on V) on a slab, with HSE06 for the band edges that are marked so", "program": "dft", "known_error": "Magnets with a gap are untested, and on ten faces of other crystals ionisation energies were on average 0.8 eV too low in r²SCAN and 0.4 eV off in HSE06, and up to 1.7 and 1.1 too low. No slab in those tests had a U."}, "notes": ["The slab was started in the crystal's magnetic order, and no other was tried at the face.", "The band edges are the crystal's own, and leave out the face's states in the gap.", "The moments are sizes, for each element's outermost atoms, however deep those lie. Each is within a sphere whose radius is about 0.4 of its atom's shortest bond, so a change in that bond at the face changes the value by that alone.", "The cut breaks 14.6 Y–O (2.27 to 2.70 Å), 4.9 Mg–O (2.06 Å) and 4.9 V–O (1.96 to 1.99 Å) bonds per nm², for the two new faces together.", "In the slab's middle, the orbitals that have a U started from the crystal's own filling. Near its faces they went on from a thinner slab's, which had started from that too. The free atoms were slightly shaken. The outer ions' other fillings weren't searched, and one may lie lower.", "The slab is bare and stoichiometric. A learned potential (PET-OMat) chose its cut and starting positions, from which r²SCAN+U relaxed it, with its middle held. A reconstruction may have been missed.", "The remaining notes are on the crystal's structure and ground state.", "r²SCAN+U can choose the wrong magnetic order, or give one to a crystal that really has none.", "A U can give moments to a compound with one d electron that really has none, as it does the metal SrVO₃, and VO₂, whose ions really pair."], "caution": "Some of these results are doubtful; see the notes after them.", "values": {"surface_energy_J_per_m2": 1.34, "ionisation_energy_eV": 5.35, "electron_affinity_eV": 4.0, "ionisation_energy_hse06_eV": 6.42, "electron_affinity_hse06_eV": 3.45, "gap_at_face_eV": 1.08, "filled_surface_states_above_valence_top_eV": 0.26, "tensile_surface_stress_averaged_over_directions_N_per_m": 0.7, "outer_atoms_move_out_from_slab_middle_A": {"O": {"least": -0.21, "greatest": 0.0}}, "moment_within_spheres_of_topmost_atoms_μB": {"V": 0.73}, "their_moment_within_spheres_in_the_crystal_μB": {"V": 0.77}}, "structure": {"cell": {"a": 5.282, "b": 5.609, "c": 9.129, "beta": 124.96}, "sites": [["Y", "4e", 0.2265, 0.0688, 0.7482], ["Mg", "2a", 0, 0, 0], ["V", "2d", 0.5, 0, 0.5], ["O", "4e", 0.1455, 0.1906, 0.4463], ["O", "4e", 0.2529, 0.7036, 0.4398], ["O", "4e", 0.3708, 0.0366, 0.2623]], "relaxed_in": "r²SCAN+U (U = 1 eV on V)", "starting_structure": "a calculated one from the Alexandria database", "slab": {"atoms": 240, "thickness_A": 16.1, "surface_cell": {"a": 12.9, "b": 13.48, "gamma": 108.6}}}, "ground_state": {"method": "r²SCAN+U", "program": "dft", "energy_above_hull_meV_per_atom": 5, "magnetic_order": "antiferromagnetic"}, "notes_on_the_results": {"notes": ["Those differ slightly, which adds to the error of any difference between the runs, and can by itself fail a check.", "In HSE06 the crystal and the slab may have their open shells in different states, so its band edges are less sure."]}, "run_times": {"this_property": ["The learned potential PET-OMat, first guess at the structure, which DFT may not use (40 atoms): 9 s on 4 vCPUs (Intel Xeon).", "The learned potential PET-OMat, screening and relaxations of candidate slabs, 4 runs: from 94 s (at most 96 atoms, 1 face) to 14 min (at most 200 atoms, 10 faces) on 16 vCPUs (AMD EPYC), summing to 22 min.", "r²SCAN+U relaxation in a fixed cell, 11 runs (spin-polarised): from 81 s (40 atoms, 32 k-points, 6 steps) to 18 min (120 atoms, 10 k-points, cell with vacuum, 8 steps) on 16 vCPUs, summing to 70 min.", "r²SCAN+U relaxation in a fixed cell (240 atoms, 4 k-points, spin-polarised, cell with vacuum, 6 steps): 12 min on 32 vCPUs (AMD EPYC).", "r²SCAN+U single point, 19 runs (spin-polarised): from 34 s (40 atoms, 32 k-points) to 9.8 min (40 atoms, 495 k-points) on 16 vCPUs, summing to 59 min.", "r²SCAN+U single point with band energies, 5 runs (spin-polarised): from 22 s (40 atoms, 16 k-points, bands at 1 k-point) to 20 min (240 atoms, 4 k-points, bands at 14 k-points, cell with vacuum) on 16 vCPUs, summing to 47 min.", "HSE06 single point with band energies (40 atoms, 16 k-points, bands at 5 k-points, spin-polarised): 3.0 min on 16 vCPUs (AMD EPYC).", "HSE06 single point, with its SCF unconverged (160 atoms, 1 k-point, spin-polarised, cell with vacuum): 9.9 min on 32 vCPUs (Intel Xeon).", "HSE06 single point, 3 runs (spin-polarised, cell with vacuum): from 29 min (160 atoms, 1 k-point) to 3.3 h (80 atoms, 8 k-points) on 32 vCPUs (AMD EPYC), summing to 6.2 h.", "HSE06 single point (40 atoms, 12 k-points, spin-polarised, cell with vacuum): 50 min on 16 vCPUs (Intel Xeon).", "r²SCAN+U single point, with its SCF unconverged, 2 runs (120 atoms, spin-polarised, cell with vacuum): 19 min (8 k-points) and 5.0 h (55 k-points) on 32 vCPUs.", "r²SCAN+U single point, 2 runs (120 atoms, spin-polarised, cell with vacuum): 2.0 h (8 k-points) and 4.5 h (55 k-points) on 32 vCPUs (Intel Xeon).", "r²SCAN+U single point, out of memory (120 atoms, 55 k-points, spin-polarised, cell with vacuum): 39 s on 32 vCPUs (Intel Xeon).", "Together these used 655 vCPU-hours.", "These runs were for 4 cuts of its faces together."]}}